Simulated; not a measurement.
{"formula": "SrCeI4", "space_group": "C2/c", "property": "altermagnetism and spin splitting", "method": {"name": "r²SCAN+U (U = 1 eV on Ce)", "program": "dft", "known_error": "Its classing of a given order agreed with a second analysis for all 137 antiferromagnets in our tests, so it is as sure as the calculated order and structure."}, "notes": ["These values belong to the calculated collinear order, which may well not be the real one, and another order would have others.", "In the calculated order, spins are opposed in half of the Ce–Ce pairs at 3.77 Å. The real crystal's pattern can be another.", "The values leave out spin–orbit coupling.", "The remaining notes are on the crystal's structure and ground state.", "r²SCAN+U can choose the wrong magnetic order, or give one to a crystal that really has none."], "caution": "The crystal's structure or ground state is in some doubt; see the notes after the results.", "values": {"is_altermagnet": false, "largest_spin_moment_within_a_sphere_μB": 1.39}, "structure": {"cell": {"a": 10.352, "b": 15.007, "c": 7.533, "beta": 124.67}, "sites": [["Sr", "4e", 0, 0.1356, 0.25], ["Ce", "4e", 0, 0.5012, 0.25], ["I", "8f", 0.1233, 0.3223, 0.5884], ["I", "8f", 0.1943, 0.0614, 0.7611]], "relaxed_in": "r²SCAN+U (U = 1 eV on Ce)", "starting_structure": "a measured one from the Crystallography Open Database"}, "ground_state": {"method": "r²SCAN+U", "program": "dft", "energy_above_hull_meV_per_atom": 0, "magnetic_order": "antiferromagnetic", "kind_of_order_is_decided_in_this_method": false}, "notes_on_the_results": {"notes": ["It isn't an altermagnet, since a translation takes one spin's atoms to the other's, which makes the two spins' bands the same at every k-point. None of the orders that were searched is one.", "The remaining notes are on the crystal's structure and ground state.", "The magnetic order is undecided, since the lowest states are too close to rank with confidence.", "An order of the f orbitals shifts atoms by up to 0.01 Å, which is averaged out in the structure that is given.", "The crystal comes out as a metal with its U, which suits insulators: a U favours moments, and an order of charges or orbitals that would open a gap can be missed."]}}